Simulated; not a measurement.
{"formula": "AlO(OH)", "space_group": "Pmn2_1", "property": "relaxed structure and ground state", "method": {"name": "vdW-DF-cx", "program": "VASP 6.6.1", "in_general": "The crystal is relaxed with density functional theory in VASP, a plane-wave PAW code, using vdW-DF-cx, a nonlocal van der Waals functional, with spin. DFT starts from a learned potential's guess (PET-MAD or PET-OMat) where that lies near the starting structure, and from the starting structure too where the guess goes far. A few collinear magnetic orders are tried wherever a moment survives, and the relaxation keeps the starting symmetry unless such an order lowers it. All this is at 0 K, for perfectly ordered crystals, without zero-point energy, spin–orbit coupling or a Hubbard U. VASP gives the energies, forces and stresses, and our own optimiser moves the atoms and the cell, with the stress corrected for the finite cutoff."}, "values": {"volume_Å3_per_atom": 7.1, "density_g_per_cm3": 3.51, "formation_energy_eV_per_atom": -2.387, "band_gap_eV": 6.02, "least_direct_gap_eV": 6.02, "magnetic_order": "none"}, "structure": {"cell": {"a": 2.847, "b": 4.219, "c": 4.725}, "sites": [["Al", "2a", 0, 0.2285, 0], ["O", "2a", 0, 0.0039, 0.3442], ["O", "2a", 0, 0.4972, 0.646], ["H", "2a", 0, 0.2955, 0.5148]], "relaxed_in": "vdW-DF-cx", "starting_structure": "a measured one from the Crystallography Open Database", "before_relaxation": {"space_group": "Pmn2_1", "cell": {"a": 2.832, "b": 4.224, "c": 4.712}, "sites": [["Al", "2a", 0, 0.2251, 0], ["O", "2a", 0, 0.0013, 0.344], ["O", "2a", 0, 0.5008, 0.647], ["H", "2a", 0, 0.3002, 0.5166]]}}, "measured": ["Measured at an unlisted temperature: a = 2.832 Å, b = 4.224 Å and c = 4.712 Å (Komatsu et al., Physics and Chemistry of Minerals 38, 727, 2011; COD 1544547). That crystal was made under high pressure. The relaxed volume is 0.7% larger. In the measured cell, the relaxed fractional coordinates put every atom within 0.03 Å of its measured place."], "notes_on_the_results": {"notes": ["Relaxed AlO(OH): space group Pmn2_1, 8 atoms in the primitive cell, 7.10 Å³ per atom, 3.51 g/cm³", "Neighbours: Al has 6 O (3 at 1.88, 2 at 1.96 and 1 at 2.02 Å) [AlO₆ octahedron, angles 84 to 99°]. O1 has 1 H at 1.47 Å on another atom and 3 Al at 1.88 Å. O2 has 1 H at 1.05 Å and 3 Al (2 at 1.96 and 1 at 2.02 Å). H has 1 O at 1.05 Å, and faces 1 O at 1.47 Å (O–H···O 177°). The shortest Al–Al distance is 2.85 Å.", "Formation energy: −2.387 eV per atom, from fcc Al (space group Fm-3m), O₂ molecules and H₂ molecules.", "Magnetism: no moments survive from a start with parallel spins.", "Band gap (vdW-DF-cx): 6.02 eV, direct, at Γ."]}, "run_times": {"this_calculation": ["VASP, vdW-DF-cx single point, 2 runs (8 atoms): 17 s (90 k-points, spin-polarised, light settings) and 25 s (350 k-points) on 16 vCPUs (AMD EPYC).", "The learned potential PET-OMat, finite-difference Hessian to precondition DFT's relaxation (8 atoms): 14 s on 4 vCPUs (AMD EPYC).", "VASP, vdW-DF-cx relaxation (8 atoms, 90 k-points, 4 steps): 42 s on 16 vCPUs (AMD EPYC).", "VASP, vdW-DF-cx single point with band energies (8 atoms, 144 k-points, bands at 180 k-points): 41 s on 16 vCPUs (AMD EPYC).", "Together these used 34 vCPU-minutes."]}}